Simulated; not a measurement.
{"material": "amorphous Ge₂₇S₃₀Se₂₈Te₁₅", "family": "selector and phase-change alloys", "design": {"base": "Ge", "second": "Se", "second_percent": 28, "third": "Te", "third_percent": 15, "fourth": "S", "fourth_percent": 30}, "nominal_atomic_percent": {"Ge": 27.0, "S": 30.0, "Se": 28.0, "Te": 15.0}, "method": "One cell of this glass, which learned potentials quenched from the melt and DFT then relaxed. One cell's values scatter about the glass's. The melts were cooled under a load, which was chosen to bring six trial glasses near their measured densities. So fast a quench leaves more disorder than a real glass has, and the composition may really crystallise or unmix. VASP then calculated the cells in r²SCAN+rVV10 at one k-point, without spin. A cell counts as relaxed if no force is over 0.15 eV/Å. A learned potential proposes how the ions follow a strain or a field, and directions in which it slides are pinned. That can leave one cell's modulus a fifth too high. The moduli are Voigt's averages, an upper bound. Neighbours are counted within 0.4 Å of the sum of their covalent radii but not across four-membered rings, and their means are over the atoms. The mean bond length averages each kind of bond's median. The formation energy is from the elements' crystals and molecules, whose runs had their own cutoff and k-meshes, with no correction. The electrons' responses are plain r²SCAN's. The spectrum is of independent electrons on a finer mesh, with the empty bands raised by HSE06's shift. Tauc's line is fitted where α is 100,000 to 400,000 per cm. The index is at 1550 nm, from that spectrum alone. The index leaves out the defects' absorption, below the Tauc gap or under 0.25 eV in r²SCAN. A nearly gapless cell's index can be a fifth from the others'.", "check_against_measurements": {"summary": "Against measurements on chalcogenide films and glasses, this method's mean error, and its root-mean-square error in a change, were: density 3% low and 4% (32 cases, and 1 with no value); Young's modulus 14% low and 20% (32 cases); index 7% high and 11% (18 cases); dielectric constant κ 4% high and 24% (8 cases, and 2 with no value); Tauc gap 22% low and 29% (27 cases). Over amorphous materials of all sorts, they were 1% high and 2% for 50 bond lengths, and 1% high and 13% for 53 coordination numbers. Between like materials the Tauc gap did no better than predicting no change. There were too few cases to judge dielectric constant κ. No formation energy or thermal conductivity was compared.", "properties": {"density": {"bar": "met", "least_change_taken_as_resolved": "10%"}, "Young's modulus": {"bar": "missed, with an error in a change of 20%, against a bar of 13% and 44% for predicting no change", "least_change_taken_as_resolved": "22%"}, "refractive index": {"bar": "missed, with an error in a change of 11%, against a bar of 3.5% and 22% for predicting no change", "least_change_taken_as_resolved": "13%"}, "mean bond length": {"bar": "missed, with an error in a change of 2.7% among films, against a bar of 2% and 22% for predicting no change", "least_change_taken_as_resolved": "4%"}, "mean coordination number": {"bar": "missed, with an error in a change of 13% (15% among films), against a bar of 10% and 69% for predicting no change", "least_change_taken_as_resolved": "17%"}}, "failed": {"Tauc gap, between like materials": "an error in a change of 29%, against a bar of 9% and 24% for predicting no change"}}, "atoms_in_the_cell": {"Ge": 27, "S": 30, "Se": 28, "Te": 15}, "density_g_per_cm3": 3.877, "youngs_modulus_gpa": 18.468, "mean_coordination": 2.52, "mean_bond_length_angstrom": 2.353, "formation_energy_ev_per_atom": -0.192, "bulk_modulus_gpa": 13.666, "shear_modulus_gpa": 7.243, "failures": [], "structure_from_the_learned_potential": {"cubic_cell_side_angstrom": 14.291, "positions_angstrom": {"Ge": [[11.106, 4.348, 10.845], [11.218, 12.657, 8.58], [7.097, 10.961, 0.557], [10.161, 5.554, 14.08], [7.376, 8.426, 9.779], [8.128, 11.27, 9.579], [6.636, 14.049, 2.102], [0.419, 11.78, 9.093], [3.482, 5.811, 10.791], [4.06, 6.577, 14.242], [4.691, 11.145, 2.879], [4.793, 2.519, 10.339], [10.785, 1.862, 8.512], [8.231, 3.045, 12.374], [6.983, 8.961, 3.832], [1.28, 5.627, 2.015], [2.986, 14.22, 2.607], [1.338, 12.241, 12.319], [7.519, 7.961, 13.201], [0.869, 5.426, 5.36], [0.907, 6.443, 12.882], [2.621, 14.269, 9.964], [8.312, 7.96, 6.309], [12.855, 7.671, 0.899], [12.613, 4.774, 7.695], [9.312, 0.031, 11.006], [0.108, 13.534, 0.462]], "S": [[8.786, 1.208, 9.174], [6.594, 7.108, 11.391], [13.158, 6.173, 6.063], [7.49, 9.957, 5.763], [0.342, 7.65, 2.239], [9.653, 1.353, 12.76], [4.877, 11.011, 0.679], [0.59, 4.147, 3.532], [12.104, 9.687, 1.5], [2.528, 7.952, 13.396], [9.327, 9.438, 10.158], [12.074, 2.409, 10.241], [4.742, 4.552, 9.404], [1.111, 0.789, 1.781], [6.191, 10.231, 9.214], [2.745, 1.957, 11.008], [3.636, 0.98, 4.451], [0.211, 10.785, 11.073], [9.729, 7.541, 13.175], [3.522, 5.932, 2.025], [11.73, 4.417, 12.956], [4.342, 4.999, 12.718], [5.554, 1.076, 8.8], [2.211, 7.016, 4.794], [11.888, 0.22, 7.518], [0.298, 14.19, 12.619], [0.477, 14.014, 9.379], [1.826, 4.41, 7.102], [7.488, 10.147, 12.837], [4.761, 9.094, 3.688]], "Se": [[7.446, 12.905, 11.157], [10.659, 3.601, 6.929], [7.682, 6.764, 4.349], [2.624, 12.042, 3.538], [9.13, 12.126, 7.621], [6.347, 12.51, 3.887], [4.625, 0.371, 0.962], [1.299, 11.473, 0.254], [1.137, 5.435, 10.753], [6.171, 7.357, 0.756], [3.694, 0.335, 7.881], [2.284, 11.357, 7.753], [8.776, 4.49, 10.583], [12.008, 6.126, 9.566], [13.27, 7.812, 12.86], [11.169, 11.443, 4.522], [8.24, 4.219, 0.164], [11.406, 5.95, 1.76], [8.03, 13.126, 0.431], [10.611, 8.166, 6.751], [6.112, 1.994, 12.272], [12.766, 11.001, 7.965], [8.388, 9.655, 2.053], [7.306, 6.78, 8.083], [11.294, 13.024, 10.921], [3.706, 8.082, 9.997], [3.486, 12.557, 11.346], [0.742, 4.552, 14.291]], "Te": [[13.675, 11.516, 3.98], [14.278, 13.952, 5.101], [11.479, 10.939, 13.794], [11.826, 13.486, 0.939], [11.094, 8.915, 4.353], [12.091, 1.203, 4.336], [4.764, 4.124, 5.934], [3.675, 7.627, 7.484], [7.49, 3.76, 6.401], [4.424, 3.08, 3.481], [1.605, 9.178, 6.5], [12.249, 2.043, 1.78], [0.153, 2.962, 8.016], [8.176, 1.621, 3.026], [7.744, 1.147, 5.704]]}}, "structure_relaxed_by_dft": {"cubic_cell_side_angstrom": 14.452, "positions_angstrom": {"Ge": [[11.215, 4.429, 10.915], [11.388, 12.815, 8.699], [7.137, 11.03, 0.592], [10.281, 5.633, 14.162], [7.469, 8.535, 9.891], [8.262, 11.394, 9.68], [6.718, 14.123, 2.146], [0.432, 11.916, 9.246], [3.478, 5.916, 10.918], [4.071, 6.699, 14.39], [4.732, 11.24, 2.914], [4.82, 2.563, 10.474], [10.968, 1.874, 8.58], [8.326, 3.094, 12.459], [7.043, 9.081, 3.923], [1.254, 5.818, 1.972], [3.065, 14.334, 2.659], [1.34, 12.414, 12.473], [7.567, 8.037, 13.343], [0.818, 5.43, 5.361], [0.928, 6.649, 13.015], [2.676, 14.409, 10.091], [8.392, 8.078, 6.425], [12.959, 7.81, 0.864], [12.745, 4.861, 7.8], [9.426, 0.05, 11.069], [0.195, 13.753, 0.476]], "S": [[8.943, 1.215, 9.213], [6.634, 7.23, 11.504], [13.316, 6.226, 6.152], [7.582, 10.082, 5.85], [0.291, 7.833, 2.216], [9.733, 1.377, 12.844], [4.914, 11.063, 0.705], [0.457, 4.324, 3.426], [11.849, 9.658, 1.455], [2.562, 8.132, 13.578], [9.424, 9.552, 10.307], [12.246, 2.496, 10.315], [4.663, 4.589, 9.52], [1.197, 0.794, 1.843], [6.313, 10.365, 9.305], [2.823, 1.901, 11.225], [3.628, 0.951, 4.513], [0.127, 10.99, 11.254], [9.79, 7.619, 13.281], [3.505, 6.046, 2.014], [11.863, 4.519, 13.026], [4.35, 5.122, 12.847], [5.618, 1.131, 8.936], [2.182, 7.057, 4.911], [12.084, 0.205, 7.63], [0.356, 14.399, 12.774], [0.537, 14.168, 9.445], [1.805, 4.124, 6.874], [7.639, 10.243, 13.038], [4.82, 9.184, 3.754]], "Se": [[7.583, 13.046, 11.241], [10.849, 3.626, 7.007], [7.771, 6.885, 4.453], [2.658, 12.146, 3.564], [9.316, 12.216, 7.722], [6.392, 12.598, 3.933], [4.705, 0.285, 1.005], [1.336, 11.663, 0.262], [1.113, 5.624, 10.878], [6.194, 7.449, 0.741], [3.76, 0.376, 8.03], [2.353, 11.306, 8.029], [8.878, 4.517, 10.646], [12.067, 6.228, 9.636], [13.42, 7.988, 13.001], [11.329, 11.532, 4.605], [8.377, 4.268, 0.096], [11.575, 6.002, 1.674], [8.035, 13.202, 0.397], [10.704, 8.244, 6.876], [6.19, 2.071, 12.388], [12.958, 11.168, 8.067], [8.435, 9.764, 2.131], [7.398, 6.885, 8.205], [11.432, 13.225, 11.033], [3.763, 8.129, 10.061], [3.485, 12.642, 11.451], [0.734, 4.745, 14.402]], "Te": [[13.833, 11.643, 3.982], [0.071, 13.954, 5.241], [11.66, 11.19, 14.015], [12.06, 13.597, 0.901], [11.233, 9.007, 4.509], [12.478, 1.286, 4.492], [4.886, 3.996, 6.055], [3.374, 7.458, 7.571], [7.603, 3.817, 6.242], [4.275, 3.125, 3.577], [1.519, 9.286, 6.637], [12.493, 2.165, 1.993], [0.149, 3.137, 8.335], [8.482, 1.344, 3.03], [8.13, 1.185, 5.737]]}}, "run_times": ["melt and quench on a learned NEP in LAMMPS, and an anneal on PET-MAD-S 1.6, 6 runs (100 atoms): 713 to 1,159 s each on 4 vCPUs (AMD EPYC, Intel Xeon).", "r²SCAN+rVV10 relaxation in VASP, 6 runs (100 atoms): 582 to 1,425 s each on 16 vCPUs (AMD EPYC, Intel Xeon).", "r²SCAN response to a field in VASP, 4 runs (100 atoms): 1,890 to 3,670 s each on 16 vCPUs (AMD EPYC, Intel Xeon).", "r²SCAN+rVV10 force constants in VASP, 4 runs (100 atoms): 702 to 791 s each on 16 vCPUs (AMD EPYC, Intel Xeon).", "r²SCAN+rVV10 elastic constants in VASP, 6 runs (100 atoms): 778 to 1,874 s each on 16 vCPUs (AMD EPYC, Intel Xeon).", "HSE06 levels in VASP, 4 runs (100 atoms): 182 to 239 s each on 16 vCPUs (AMD EPYC).", "r²SCAN optical spectrum in VASP, 4 runs (100 atoms): 475 to 1,326 s each on 16 vCPUs (AMD EPYC, Intel Xeon)."]}